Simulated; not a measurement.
{"formula": "InV2O6", "space_group": "C2", "property": "phonon spectrum", "method": {"name": "harmonic phonons by finite displacements in r²SCAN+U", "program": "Our DFT code for the forces and phonopy 4.13 for the interpolation, with our own scripts for the force constants and sums", "known_error": "In our tests of r²SCAN, 11 of 136 crystals with a measured structure had an imaginary mode, and in 7 crystals whose lowest mode was at 20i to 73i cm⁻¹, VASP's lay within 9 cm⁻¹ of it."}, "notes": ["The force constants are from frozen waves at 6 distinct wavevectors, on a superlattice that is at least 9 Å across.", "The LO–TO splitting is from Born charges and ε∞ found by perturbation theory in our DFT code with PBEsol+U, on the crystal as relaxed in PBEsol+U, with a U of 2.4 eV on V, so the longitudinal modes and the highest frequency are less sure than the rest.", "The optical frequencies at Γ are without the shift of the longitudinal modes.", "The zone's boundary is listed only where a wave doubles the cell.", "The dispersion's lines are in the reciprocal axes of the conventional cell, and run from Γ up to the wave that doubles the primitive cell. A point with * is interpolated, which is least sure for the lowest branches, and can make a real mode imaginary. At ζ = 0 the longitudinal modes have their shift for that direction. On a superlattice under 10 Å across, a low mode with * can be off by half or more, as one was in our test of HfVGe. A mode with * that lies below the lowest calculated one may be the interpolation's own error.", "A negative frequency is an imaginary one.", "Wavevectors q are in the reciprocal axes of the conventional cell. After ≡ comes the shortest equivalent one.", "The remaining notes are on the crystal's structure and ground state.", "r²SCAN+U can choose the wrong magnetic order, or give one to a crystal that really has none.", "A U can give moments to a compound with one d electron that really has none, as it does the metal SrVO₃, and VO₂, whose ions really pair.", "With a U, an order of the d orbitals can distort a crystal far more than it really does."], "caution": "Some of these results are doubtful; see the notes after them.", "values": {"has_imaginary_modes": true, "most_imaginary_frequency_cm-1": -142, "most_imaginary_at": "Γ", "highest_frequency_cm-1": 781, "optical_frequencies_at_gamma_cm-1": [-142, 141, 191, 193, 209, 209, 261, 274, 326, 349, 396, 396, 404, 411, 456, 492, 508, 537, 538, 592, 605, 647, 678, 742], "highest_longitudinal_frequency_at_gamma_cm-1": 754, "frequencies_at_zone_boundary_cm-1": {"q = (0, 0, 1/2)": [-132, 121, 128, 133, 144, 167, 190, 190, 212, 242, 262, 324, 358, 387, 397, 413, 415, 467, 486, 507, 508, 535, 620, 642, 673, 727, 781], "q = (1, 0, 0) ≡ (0, 1, 0)": [-121, 115, 115, 133, 151, 173, 210, 237, 237, 253, 297, 317, 344, 398, 408, 411, 429, 462, 481, 505, 544, 562, 630, 658, 661, 692, 749], "q = (1, 0, 1/2) ≡ (0, 1, 1/2)": [-80, 79, 120, 141, 150, 173, 218, 233, 250, 263, 301, 314, 314, 387, 409, 418, 442, 448, 494, 509, 553, 599, 599, 628, 678, 702, 720], "q = (1/2, 1/2, 0)": [-55, 106, 122, 130, 154, 179, 227, 236, 251, 268, 301, 333, 342, 361, 369, 393, 451, 455, 490, 515, 538, 586, 616, 644, 697, 714, 758], "q = (1/2, 1/2, 1/2)": [-33, 76, 132, 144, 160, 188, 227, 231, 260, 274, 302, 328, 347, 350, 367, 408, 437, 452, 500, 521, 527, 540, 610, 665, 679, 706, 730]}, "dispersion_cm-1": {"(ζ, 0, 0)": {"ζ = 0": [-102, 0, 0, 0, 167, 193, 207, 209, 257, 261, 326, 342, 363, 396, 403, 411, 423, 456, 508, 522, 537, 591, 605, 644, 678, 730, 742], "ζ = 1/2*": [27, 107, 129, 134, 157, 169, 223, 249, 259, 260, 299, 339, 346, 351, 367, 393, 425, 479, 484, 505, 542, 586, 630, 642, 690, 711, 765], "ζ = 1": [-121, 115, 115, 133, 151, 173, 210, 237, 237, 253, 297, 317, 344, 398, 408, 411, 429, 462, 481, 505, 544, 562, 630, 658, 661, 692, 749]}, "(0, ζ, 0)": {"ζ = 0": [-142, 0, 0, 0, 141, 191, 199, 209, 260, 274, 313, 349, 369, 396, 404, 411, 456, 483, 492, 533, 538, 588, 592, 632, 647, 679, 742], "ζ = 1/4*": [-143, 38, 47, 71, 148, 191, 192, 201, 261, 277, 313, 343, 366, 392, 406, 409, 457, 480, 489, 526, 535, 582, 604, 638, 648, 682, 742], "ζ = 1/2*": [-140, 73, 93, 124, 155, 183, 183, 191, 262, 281, 310, 327, 358, 388, 408, 412, 450, 473, 483, 512, 539, 571, 621, 649, 650, 688, 744], "ζ = 1": [-121, 115, 115, 133, 151, 173, 210, 237, 237, 253, 297, 317, 344, 398, 408, 411, 429, 462, 481, 505, 544, 562, 630, 658, 661, 692, 749]}, "(0, 0, ζ)": {"ζ = 0": [-136, 0, 0, 0, 175, 193, 201, 209, 225, 261, 274, 326, 350, 396, 397, 404, 411, 457, 494, 508, 537, 574, 596, 605, 678, 742, 744], "ζ = 1/4*": [-134, 66, 73, 113, 172, 179, 182, 206, 226, 248, 265, 325, 351, 395, 400, 407, 413, 462, 498, 505, 510, 553, 613, 626, 676, 730, 767], "ζ = 1/2": [-132, 121, 128, 133, 144, 167, 190, 190, 212, 242, 262, 324, 358, 387, 397, 413, 415, 467, 486, 507, 508, 535, 620, 642, 673, 727, 781]}}, "density_of_states": {"bin_width_cm-1": 40, "percent_of_modes": [0, 1, 6, 6, 7, 6, 7, 5, 7, 7, 6, 5, 7, 5, 3, 4, 4, 6, 4, 0], "percent_imaginary": 3.3}, "mean_frequency_cm-1": null, "zero_point_energy_meV_per_atom": null, "vibrational_entropy_J_per_K_mol_atoms": null, "isochoric_heat_capacity_J_per_K_mol_atoms": null}, "structure": {"cell": {"a": 4.894, "b": 8.614, "c": 4.609, "beta": 91.53}, "sites": [["In", "2a", 0, 0, 0], ["V", "2b", 0, 0.3445, 0.5], ["V", "2b", 0, 0.6643, 0.5], ["O", "4c", 0.1394, 0.4908, 0.2685], ["O", "4c", 0.1798, 0.1744, 0.2826], ["O", "4c", 0.1848, 0.8215, 0.2751]], "relaxed_in": "r²SCAN+U (U = 1 eV on V)", "starting_structure": "a calculated one from the Alexandria database"}, "ground_state": {"method": "r²SCAN+U", "program": "our DFT code", "energy_above_hull_meV_per_atom": 57, "magnetic_order": "ferromagnetic"}, "notes_on_the_results": {"notes": ["There are imaginary modes at 6 of the 6 wavevectors that were calculated. The lowest calculated mode is 142i cm⁻¹ at Γ. It has 81% of its kinetic energy on V and 17% on O, and moves the atoms mostly along c. V moves furthest. So the crystal would distort at 0 K, unless zero-point motion prevents it. Heat can make such a structure stable, which harmonic phonons can't show.", "The sums over the modes don't count as values, since they need every mode to be real. With every imaginary mode, which is 3.3% of all, taken as a real one of the same size, the sums over the zone give a mean frequency of 379 cm⁻¹, a zero-point energy of 70.4 meV per atom, and at 298 K an entropy of 18.2 and a heat capacity of 18.5 J/(K·mol of atoms).", "The forces are those of its calculated ferromagnetic order at 0 K.", "Its d or f orbitals are ordered, and how its modes split depends on which of their states the search found.", "The remaining notes are on the crystal's structure and ground state.", "The crystal's relaxation began in space group P-31m with 9 atoms in the primitive cell, and didn't keep that symmetry."]}, "run_times": {"this_property": ["Our DFT code, r²SCAN+U single point, 128 runs (spin-polarised): from 18 s (9 atoms, 640 k-points) to 94 s (18 atoms, 320 k-points) on 16 vCPUs (AMD EPYC), summing to 2.1 h.", "Our DFT code, PBEsol+U single point, 5 runs (9 atoms, spin-polarised): from 7 s (60 k-points, light settings) to 28 s (8×8×8 k-mesh) on 4 vCPUs (AMD EPYC), summing to 61 s.", "Our DFT code, PBEsol+U search for the lowest filling of the orbitals, 2 runs (9 atoms, 36 k-points, spin-polarised, light settings): 5 to 20 s each on 4 vCPUs (AMD EPYC).", "Our DFT code, PBEsol+U relaxation, 2 runs (9 atoms, spin-polarised): 15 s (448 k-points, 2 steps) and 22 s (192 k-points, 10 steps) on 16 vCPUs (AMD EPYC).", "Our DFT code, PBEsol+U single point with band energies (9 atoms, 448 k-points, bands at 333 k-points, spin-polarised): 22 s on 16 vCPUs (AMD EPYC).", "Our DFT code, PBEsol+U single point with band energies, 2 runs (9 atoms, 448 k-points, spin-polarised): 27 s (bands at 30 k-points) and 29 s (bands at 36 k-points) on 4 vCPUs (AMD EPYC).", "Our DFT code, PBEsol+U DFPT permittivity and Born charges with their ground state (9 atoms, 448 k-points, further k-points of its own for the field's response, spin-polarised): 71 s on 16 vCPUs (AMD EPYC).", "phonopy, phonon spectrum and thermal properties from given force constants (9 atoms): 5 s on 4 vCPUs (AMD EPYC).", "phonopy, phonon density of states from given force constants (9 atoms): 3 s on 4 vCPUs (AMD EPYC).", "phonopy, phonon dispersion from given force constants (9 atoms): 1 s on 4 vCPUs (AMD EPYC).", "Together these used 34 vCPU-hours."]}}